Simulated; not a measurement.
{"formula": "Rb2TeBr6", "space_group": "Fm-3m", "property": "an insulator's band gap by Slater's half-occupation idea, a semilocal stand-in for GW", "method": {"name": "the DFT-1/2 method, starting from the crystal as relaxed in r²SCAN+rVV10", "program": "VASP 6.6.1; Quantum ESPRESSO 7.5 for the free atoms' tabulated potentials", "run_in": "PBEsol-1/2", "in_general": "Ferreira, Marques and Teles's method (2008) adds to PBEsol the change in an atom's potential on losing half an electron, cut off to give the widest gap. It is self-consistent, without spin–orbit coupling. Against Tran and Blaha's measured gaps (2017), ours average 0.3 eV too wide for 32 semiconductors (at worst 1.0), and too narrow for five wide-gap oxides (0.5), seven wide-gap halides (1.0), and copper(I) oxide and halides (0.9). Quantum ESPRESSO's atomic code gives that change in the potential, and VASP the levels. Our own scripts trim the change, add it to the PAW data, choose the shells and radii, and find the band edges.", "caveats": ["Its base functional and its rule for d shells were kept here partly because the alternatives overshot measured gaps further, and this crystal may have been among those compared."]}, "notes": ["In plain PBEsol, the valence top's projection on the atoms' orbitals is 84% Br p and 16% Te s. Half an electron was taken from Br 4p."], "caution": "Some of these results are doubtful; see the notes after them.", "values": {"band_gap_in_PBEsol-1/2_in_eV": 2.75, "excess_of_the_least_direct_gap_over_the_band_gap_in_PBEsol-1/2_in_eV": 0.23}, "structure": {"cell": {"a": 10.701}, "sites": [["Rb", "8c", 0.25, 0.25, 0.25], ["Te", "4a", 0, 0, 0], ["Br", "24e", 0.2528, 0, 0]], "relaxed_in": "r²SCAN+rVV10", "starting_structure": "a calculated one from the Materials Project"}, "notes_on_the_results": {"notes": ["Band gap in PBEsol-1/2, by VASP, on the structure that r²SCAN+rVV10 gave: 2.75 eV, indirect, from W to L. The least direct gap is 2.98 eV, at L.", "The radius was scanned on a coarser k-mesh, where plain PBEsol gives a gap of 1.78 eV. With Br 4p's potential cut off at 1.58, 1.85 and 2.16 Å, the gap is 2.65, 2.75 and 2.58 eV, so 1.81 Å was taken, at the peak of a curve through those.", "With the correction, Te 5s holds 17% of the top on that mesh, short of the quarter from which a shell is corrected. Correcting it too would give 2.88 eV there, in place of 2.75. That threshold is only a convention, and a like crystal may fall on its other side.", "With the correction, the projection is 83% Br p and 17% Te s at the valence top, and 58% Te p and 32% Br p at the conduction bottom.", "Band gap in r²SCAN+rVV10 itself, by our DFT code in the ground state: 2.01 eV, indirect, from W to L."]}, "run_times": {"this_calculation": ["VASP, PBEsol-1/2 ground state and band-edge search, with the coarser runs that choose the correction (9 atoms, 3×3×3 k-mesh): 3.6 min on 16 vCPUs (AMD EPYC)."]}}